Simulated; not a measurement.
{"material": "amorphous Sn₅₀In₁₈Si₁₈Ga₁₄ oxide", "nominal_atomic_percent": {"Ga": 4.93, "In": 6.34, "O": 64.79, "Si": 6.34, "Sn": 17.61}, "how_its_cells_were_made": "The learned potential PET-MAD-S 1.6 cooled 6 melts of about 100 atoms (starting temperature 3200 to 3800 K) at 70 to 84 K/ps, with its pressure corrected to DFT's, to 45% of their starting temperature, and then to 300 K in a few ps. VASP, in r²SCAN+rVV10 without spin, then relaxed each glass's atoms and volume at 0 K. Springs kept the hot anions from pairing. So fast a quench leaves more disorder than a real glass has, and the composition may really crystallise or unmix.", "cell": "Number 3 of 6. One cell's values scatter about the glass's.", "atoms_in_the_cell": {"Ga": 5, "In": 7, "O": 66, "Si": 6, "Sn": 18}, "structure": {"method": "A learned potential's quench, last relaxed in r²SCAN+rVV10 by our DFT code.", "cubic_cell_side_angstrom": 10.845, "positions_angstrom": {"Ga": [[5.36, 9.76, 2.86], [2.72, 1.17, 2.85], [8.21, 4.81, 8.34], [10.75, 9.21, 9.01], [5.92, 0.28, 10.64]], "In": [[10.79, 2.04, 8.17], [8.92, 6.63, 3.53], [6.89, 9.28, 5.49], [2.08, 6.29, 9.9], [9.69, 3.64, 2.29], [6.4, 6.04, 5.86], [4.81, 6.38, 2.63]], "O": [[2.62, 2.12, 4.45], [1.47, 5.53, 7.96], [5.44, 1.28, 6.35], [3.28, 3.14, 9.2], [0.94, 1.56, 9.93], [1.0, 9.09, 4.16], [7.01, 8.86, 3.42], [4.1, 10.52, 10.77], [5.47, 5.15, 4.23], [5.22, 7.87, 5.28], [1.27, 7.94, 1.81], [0.28, 7.38, 9.89], [6.41, 10.63, 1.52], [4.39, 8.23, 7.68], [0.89, 3.8, 2.85], [4.97, 2.03, 10.79], [1.66, 2.46, 6.99], [8.32, 7.35, 5.41], [0.63, 0.39, 5.68], [10.47, 4.14, 6.01], [9.53, 5.87, 1.37], [2.96, 7.2, 3.5], [3.57, 10.44, 2.7], [1.84, 10.59, 0.46], [5.86, 9.44, 9.57], [10.07, 2.2, 4.2], [7.4, 1.95, 4.62], [7.63, 0.76, 10.11], [7.03, 6.5, 2.51], [7.22, 7.35, 7.41], [8.73, 4.57, 3.89], [3.5, 0.55, 8.51], [9.84, 2.24, 0.74], [5.42, 5.31, 0.73], [8.09, 8.19, 0.33], [3.99, 5.52, 9.17], [3.2, 10.29, 5.99], [3.06, 8.08, 10.35], [1.83, 4.89, 0.54], [9.49, 5.94, 7.47], [7.44, 4.39, 6.65], [3.41, 4.54, 2.67], [7.67, 6.15, 9.69], [7.48, 10.25, 7.24], [2.36, 7.57, 6.08], [9.35, 0.11, 2.29], [2.14, 4.66, 5.4], [2.61, 2.41, 1.38], [9.04, 1.8, 6.84], [9.39, 3.47, 9.03], [0.91, 0.76, 2.67], [9.58, 8.36, 2.54], [7.83, 3.76, 1.12], [10.63, 7.89, 6.5], [1.6, 9.35, 8.23], [4.95, 2.27, 3.79], [9.13, 8.42, 8.37], [0.34, 6.53, 4.11], [6.77, 3.72, 9.32], [9.02, 10.31, 5.35], [10.21, 9.7, 10.77], [10.07, 10.79, 8.02], [5.74, 10.7, 4.39], [4.13, 3.28, 6.44], [4.3, 5.89, 6.55], [4.73, 8.31, 1.81]], "Si": [[3.99, 7.49, 6.32], [8.88, 0.14, 6.88], [5.9, 1.42, 4.81], [2.14, 3.99, 1.8], [9.0, 7.42, 7.0], [1.43, 7.63, 3.47]], "Sn": [[0.62, 6.02, 6.16], [7.32, 8.19, 9.24], [2.98, 9.12, 1.23], [0.05, 0.57, 0.78], [8.17, 2.59, 10.38], [0.92, 2.98, 5.02], [3.12, 4.49, 7.59], [7.45, 5.71, 0.79], [3.98, 3.88, 4.49], [2.96, 1.43, 10.32], [3.71, 9.44, 8.99], [8.03, 9.52, 1.88], [10.27, 7.7, 0.77], [10.42, 0.08, 4.02], [3.47, 1.28, 6.63], [4.95, 3.98, 10.15], [1.42, 9.43, 6.17], [8.61, 3.26, 5.43]]}}, "density": {"method": "The volume that VASP's r²SCAN+rVV10 gave after the learned potential's quench.", "known_error": "It was 4% from the measured density (root mean square) in 45 oxide glasses and dense films.", "g_per_cm3": 5.88}, "thermal_conductivity": {"method": "Calculated by the harmonic theory of Allen and Feldman, in r²SCAN+rVV10 without spin, by our plane-wave PAW DFT code. That relaxed the cell's atoms again at its volume, to 0.003 eV/Å, and found its force constants by perturbation theory, at 500 eV and Γ. They were interpolated to 4×4×4 wavevectors, with the long-ranged forces of the Born charges. A mode's diffusivity sums its couplings to the others by the heat flux, and we gave that sum's delta function a Gaussian's standard deviation of 1.2 meV, which is four spacings of the lower half of the modes. The modes have Bose–Einstein statistics, and the structure is frozen at every temperature. Anharmonicity, the long free paths of sound waves, any electrons' heat and a film's interfaces are left out.", "known_error": "It usually reads low, and it failed its check on films. For about 55 bulk oxide glasses at room temperature, it gave a median 0.8 of the measured value, and 0.65 to 1.1 for eight in ten. About a quarter of those were measured as diffusivities, which we multiplied by our own heat capacities. For 19 oxide and nitride films the median was 0.8 too, but that range was 0.5 to 1.6, and it predicted the changes between one laboratory's films no better than assuming none. In–Zn and In–Ga–Zn oxides read 0.45 to 0.75, and no oxide of Hf or Zr could be checked. Other temperatures are nearly unchecked, and the cold values can be much lower still, as Si₃N₄'s was at 100 K.", "at_300_k_w_per_m_k": 0.73, "along_x_y_and_z_at_300_k_w_per_m_k": [0.699, 0.761, 0.73], "by_temperature_w_per_m_k": {"100 K": 0.4, "150 K": 0.532, "200 K": 0.622, "250 K": 0.686, "300 K": 0.73, "400 K": 0.785, "500 K": 0.816, "600 K": 0.834}}, "dielectric_response": {"method": "Perturbation theory in r²SCAN+rVV10 by our DFT code, on a shifted 2×2×2 mesh, with the ions' part from the harmonic modes at Γ. One soft mode can dominate that part in a cell.", "known_error": "These weren't themselves checked against measurements. In 356 oxide cells both constants were a median 2% above those of a method in VASP, whose static constant erred by about 25% against measured oxides. That one was 1.6 to 1.8 times too high for five of nine films with much La or Zr, and only 0.4 to 0.6 of the four highest measured constants, those of Nb₂O₅, SrTa₂O₆, LaLuO₃ and a bismuth borate.", "electronic_dielectric_constant": 3.89, "static_dielectric_constant": 13.6, "mean_born_charges_e": {"Ga": 3.14, "In": 3.42, "O": -2.0, "Si": 3.37, "Sn": 4.02}}, "run_times": ["r²SCAN+rVV10 relaxation, perturbation theory with a field and Allen–Feldman sums in our DFT code (102 atoms): 849 s on 16 vCPUs (AMD EPYC)."]}